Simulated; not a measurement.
{"formula": "RbV3O8", "space_group": "P2_1/m", "property": "Seebeck coefficient against doping and temperature", "of": {"carriers": "electrons"}, "method": {"name": "Boltzmann equation at a constant relaxation time, on r²SCAN's bands with spin–orbit coupling", "program": "The DFT code and BoltzTraP2 26.3.1", "known_error": "In our only tests with gaps over 1 eV in r²SCAN, on three oxides and TiCoSb, whose gaps reach 2.2 eV, it fell short of all 14 measured coefficients, typically by a third. Our checks add no k-points between the lines that a note describes, so a value can occasionally be off by several times what they show, above all where many bands cross near an edge, as in a supercell."}, "notes": ["Each mass is that of one parabolic band with as many electrons and the same conductivity or Seebeck coefficient.", "While one sign of carrier conducts, the coefficient depends on how the relaxation time changes with energy, and not on its length. The second set of values has scattering in proportion to the density of states, which in doped crystals missed measurements by more, nearly always falling short, and sometimes had the wrong sign.", "The highest power factor is sought among the dopings of 10¹⁷ to 10²¹ per cm³ that give the coefficient the carriers' own sign, and leave the Fermi level within 0.5 eV of the gap.", "Doping only moves the Fermi level in the static crystal's bands, which is crude at 10²¹ per cm³. Phonon drag and polarons are left out, and whether the crystal can be so doped or so heated isn't calculated.", "The remaining notes are on the crystal's structure and ground state.", "In our tests on thirteen oxides of pentavalent V, the gap in r²SCAN was from 13% narrower than the measured one to 30% wider, and more often wider."], "caution": "Some of these results are doubtful; see the notes after them.", "values": {"net_doping_per_cm3": [1e+18, 1e+19, 1e+20, 1e+21], "seebeck_coefficient_microvolt_per_K": {"300 K": [-653, -454, -256, -72], "600 K": [-711, -513, -315, -120], "900 K": [-744, -546, -347, -150]}, "seebeck_coefficient_with_scattering_by_density_of_states_microvolt_per_K": {"300 K": [-642, -444, -245, -54], "600 K": [-690, -492, -293, -92], "900 K": [-719, -521, -322, -121]}, "seebeck_coefficient_by_axis_microvolt_per_K": {"best conducting": {"300 K": [-654, -455, -257, -75], "600 K": [-717, -518, -320, -129], "900 K": [-753, -554, -356, -161]}, "second": {"300 K": [-652, -453, -255, -68], "600 K": [-704, -506, -307, -108], "900 K": [-731, -533, -334, -132]}, "third": {"300 K": [null, null, null, null], "600 K": [null, null, null, null], "900 K": [null, null, null, null]}}, "conductivity_over_relaxation_time_1e18_per_ohm_m_s": {"300 K": [0.0086, 0.086, 0.85, 7.4], "600 K": [0.0073, 0.073, 0.72, 6.3], "900 K": [0.0059, 0.059, 0.58, 5.1]}, "conductivity_over_relaxation_time_by_axis_1e18_per_ohm_m_s": {"best conducting": {"300 K": [0.015, 0.15, 1.4, 13], "600 K": [0.013, 0.13, 1.2, 11], "900 K": [0.011, 0.1, 1.0, 9.3]}, "second": {"300 K": [0.011, 0.11, 1.1, 9.6], "600 K": [0.0094, 0.094, 0.92, 7.7], "900 K": [0.0072, 0.072, 0.71, 5.9]}, "third": {"300 K": [null, null, null, null], "600 K": [null, null, null, null], "900 K": [null, null, null, null]}}, "fermi_level_above_the_conduction_band_bottom_eV": {"300 K": [-0.14, -0.08, -0.02, 0.08], "600 K": [-0.33, -0.21, -0.09, 0.06], "900 K": [-0.54, -0.36, -0.18, 0.03]}, "conductivity_mass_in_electron_masses": {"300 K": [3.3, 3.3, 3.3, 3.8], "600 K": [3.8, 3.9, 3.9, 4.5], "900 K": [4.8, 4.8, 4.8, 5.5]}, "seebeck_mass_in_electron_masses": {"300 K": [3.4, 3.4, 3.3, 2.5], "600 K": [2.7, 2.7, 2.7, 2.3], "900 K": [2.3, 2.3, 2.3, 2.0]}, "highest_power_factor_over_relaxation_time_1e10_W_per_m_K2_s": {"300 K": 6.7, "600 K": 11, "900 K": 12}, "doping_at_that_power_factor_per_cm3": {"300 K": 3e+20, "600 K": 5e+20, "900 K": 6e+20}, "seebeck_coefficient_at_that_power_factor_microvolt_per_K": {"300 K": -175, "600 K": -180, "900 K": -189}, "gap_of_these_bands_eV": 2.31}, "structure": {"cell": {"a": 5.01, "b": 8.426, "c": 7.934, "beta": 97.01}, "sites": [["Rb", "2e", 0.0571, 0.25, 0.4391], ["V", "2e", 0.0768, 0.25, 0.9296], ["V", "4f", 0.4386, 0.5548, 0.1814], ["O", "2e", 0.4189, 0.25, 0.749], ["O", "2e", 0.8871, 0.25, 0.0759], ["O", "4f", 0.1138, 0.6006, 0.2237], ["O", "4f", 0.3186, 0.088, 0.9949], ["O", "4f", 0.435, 0.5627, 0.6729]], "relaxed_in": "r²SCAN", "starting_structure": "a calculated one from the Materials Project"}, "ground_state": {"method": "r²SCAN", "program": "dft", "energy_above_hull_meV_per_atom": 0, "magnetic_order": "none"}, "notes_on_the_results": {"notes": ["The bands have a gap of 2.31 eV, against a gap of 2.31 eV without spin–orbit coupling.", "Within 0.3 eV of their bottom, the conduction bands have minima at the zone-boundary point k = (0.5, 0, −0.5) (one valley). Here k is in the reciprocal axes of the conventional cell. Valleys with a barrier of under 15 meV between them count as one. Where two bands cross, the interpolation can make the crossing look like a valley.", "The sums count the calculated bands' states within 1.2 eV of the band edges, with BoltzTraP2's limit on the Fermi function's argument (fd._FD_XMAX) set to 60. For the second set, our script finds the mean squared velocity at each energy in bins of 0.005 meV, on up to eight randomly shifted k-meshes.", "BoltzTraP2 interpolated the bands from 396 k-points that symmetry leaves distinct, and misses further points near the edges by about 1 meV. The crystal's lattice planes lie up to 8.4 Å apart, so each k-point near a band edge was put on a line of 16 across the zone, at right angles to those planes. As a check, the sums were repeated with lines of half as many, and with a Fourier series that is smoother from one line to the next, each time with other random shifts. That changes the given tables of Seebeck coefficients and conductivities by 4% or less, with a coefficient's size taken as at least 86 μV/K and at most 500. Any that it changes by over 5%, or doesn't give, is null, as is an axis's coefficient wherever its conductivity is. So is any mass or power factor that rests on one, or itself changes by over 10%, or whose best doping isn't settled.", "The values without an axis are for grains of all orientations side by side. In so low a symmetry the axes are the conductivity's principal ones, which are found anew at each doping and temperature. It can conduct under 5% as well along the third as it does at best, so the coefficient there is of little use.", "The remaining notes are on the crystal's structure and ground state.", "Learned potentials relaxed some other structures of this formula and put them higher, and DFT didn't calculate them, so one may still be lower."]}, "run_times": {"this_property": ["r²SCAN+SOC single point with band energies, 2 runs (24 atoms, 36 k-points): 35 s (bands at 48 k-points) and 88 s (bands at 113 k-points) on 16 vCPUs (Intel Xeon).", "r²SCAN+SOC single point with band energies, 2 runs (24 atoms, 36 k-points): 2.9 min (bands at 140 k-points) and 7.1 min (bands at 141 k-points) on 16 vCPUs (Intel Xeon).", "BoltzTraP2, band interpolation and Boltzmann transport, 3 runs (24 atoms, 18 bands): from 16 s (204 irreducible k-points) to 28 s (396 irreducible k-points) on 4 vCPUs (AMD EPYC), summing to 63 s.", "BoltzTraP2, band interpolation and search for valleys (24 atoms, 18 bands, 121 irreducible k-points): 2 s on 4 vCPUs (Intel Xeon).", "Together these used 3.3 vCPU-hours."]}}